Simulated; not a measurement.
{"formula": "Cs3Y(BO3)2", "space_group": "P-3m1", "property": "refractive index and optical absorption", "method": {"name": "r²SCAN by independent particles, moved to HSE06's gap, without excitons, local fields, phonons or spin–orbit coupling", "program": "dft", "known_error": "In our tests on 54 crystals with direct gaps over 1.2 eV, it missed the refractive index measured below the gap by 3% on average, while Abbe numbers were about a quarter too high, and absorption near the edge was often only half the measured."}, "notes": ["The remaining notes are on the crystal's structure and ground state.", "The gap in r²SCAN is typically 20 to 30% too narrow, by our tests."], "structure": {"cell": {"a": 5.694, "c": 7.536}, "sites": [["Cs", "1a", 0, 0, 0], ["Cs", "2d", "1/3", "2/3", 0.2302], ["Y", "1b", 0, 0, 0.5], ["B", "2d", "1/3", "2/3", 0.6709], ["O", "6i", 0.1922, 0.8078, 0.6723]], "relaxed_in": "r²SCAN", "starting_structure": "a guess, made by putting other elements into another crystal's structure, and relaxing or resizing it with learned potentials"}, "values": {"refractive_index_at_long_wavelengths": 1.73, "electronic_permittivity": 3.0, "refractive_index_at_589_nm": 1.75, "refractive_index_at_589_nm_by_polarisation": {"across c": 1.77, "along c": 1.71}, "birefringence_at_long_wavelengths": 0.057, "birefringence_at_589_nm": 0.061, "abbe_number": 50, "onset_of_direct_absorption_at_1_per_μm_eV": 5.24, "onset_above_band_gap_eV": 0.89, "onset_of_direct_absorption_at_10_per_μm_eV": 6.98, "direct_absorption_at_589_nm_per_μm": 0, "efficiency_of_an_ideal_solar_cell_0.5_μm_thick_by_direct_absorption_percent": 0.0}, "ground_state": {"method": "r²SCAN", "program": "dft", "energy_above_hull_meV_per_atom": 9, "magnetic_order": "none"}, "notes_on_the_results": {"notes": ["Every transition is moved up by 1.00 eV, which makes the least direct gap 4.35 eV, as in HSE06. That is also its band gap.", "The transition across r²SCAN's least direct gap, at Γ, is forbidden or nearly so: its Kane energy 2|p|²/m is under 0.01 eV. The first transition at that point whose mean Kane energy is 1 eV or more lies 2.94 eV higher.", "Direct absorption that is under 1 per μm, but can still matter in a thick piece, begins at the least direct gap of 4.35 eV.", "Some polarisation reaches 1 per μm at 5.19 eV, and at 5.96 eV all of them do, a spread of 0.78 eV. By axis, it is first reached at 5.19 eV across c and 5.96 eV along c.", "Up to 11 eV, the mean ε₂, smoothed by 0.1 eV, has peaks of 3.1 at 8.6 eV and 3.4 at 9.4 eV.", "The onsets share the error of HSE06's gap. In our tests on crystals other than halides to which it gave 4 to 6 eV, HSE06 missed 14 measured band gaps by 0.4 eV on average, nearly always too narrow, and 28 edges of absorption by as much, either way."]}, "run_times": {"this_property": ["HSE06 single point with band energies (12 atoms, 36 k-points, bands at 2 k-points): 11 s on 16 vCPUs (Intel Xeon).", "r²SCAN single point with independent-particle optics (12 atoms, 100 k-points, 88 bands, k·p interpolation between the k-points): 27 s on 4 vCPUs (Intel Xeon).", "r²SCAN single point with independent-particle optics (12 atoms, 100 k-points, 1 k-point for the optics, 27 empty bands): 13 s on 4 vCPUs (Intel Xeon).", "Together these used 5.6 vCPU-minutes."]}}